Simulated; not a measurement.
{"formula": "Y2Rh5AgGe2", "space_group": "P4/mbm", "property": "relaxed structure and formation energy", "method": {"name": "r²SCAN", "program": "dft", "known_error": "On alloys and other crystals with few anions or none in our tests, it missed measured formation enthalpies by 0.05 eV per atom and volumes by 1.5% on average. Its competing phases and elements may have used any of our builds. Put on one zero, their energies agreed within 0.13 meV per atom in nine of ten, but about one magnetic run in fifty ended in another state."}, "notes": ["A learned potential took the relaxation's first steps, and DFT finished it. No distortion of lower symmetry was looked for, except any that an order of spins or orbitals brings, so the crystal may be unstable against one.", "The hull is built from a list of measured and predicted phases of these elements, in the same method. Most of those were relaxed by a learned potential and then loosely by DFT, which in a few left the potential's cell as it was.", "In our tests the cohesive energies of 22 transition metals missed by 0.4 eV per atom on average, and a compound carries its elements' errors in proportion.", "The states at the Fermi level are averaged over about 0.1 eV.", "A label such as Rh1 counts that element's sites, in the structure's order.", "The formation energy is relative to hcp Y (ferromagnetic in r²SCAN, unlike the real metal; the moments lower that metal by about 40 meV per Y atom), fcc Rh, fcc Ag and diamond Ge.", "Our list of phases has no other structure of this formula, so none was compared."], "structure": {"cell": {"a": 9.743, "c": 3.557}, "sites": [["Y", "4g", 0.1737, 0.6737, 0], ["Rh", "2c", 0, 0.5, 0.5], ["Rh", "8j", 0.0681, 0.2106, 0.5], ["Ag", "2a", 0, 0, 0], ["Ge", "4g", 0.3744, 0.8744, 0]], "relaxed_in": "r²SCAN", "before_relaxation": {"source": "a calculated one from the Alexandria database", "space_group": "P4/mbm", "cell": {"a": 9.809, "c": 3.594}, "sites": [["Y", "4g", 0.1737, 0.6737, 0], ["Rh", "2c", 0, 0.5, 0.5], ["Rh", "8j", 0.0675, 0.2102, 0.5], ["Ag", "2a", 0, 0, 0], ["Ge", "4g", 0.3745, 0.8745, 0]]}}, "values": {"formation_energy_eV_per_atom": -0.702, "energy_above_hull_meV_per_atom": 67, "cohesive_energy_eV_per_atom": 5.31, "band_gap_eV": 0.0, "states_at_fermi_level_per_eV_per_atom": 0.42, "unenhanced_sommerfeld_coefficient_mJ_per_K2_per_mol_of_atoms": 0.99, "density_g_per_cm3": 9.3, "volume_Å3_per_atom": 16.88, "magnetic_order": "none", "dimensions_of_bonding": 3, "is_polar": false, "nearest_neighbours_Å": {"Rh–Ge": 2.45, "Y–Ge": 2.77, "Rh–Ag": 2.8}, "neighbours": {"Y": "3 Ge (1 at 2.77 and 2 at 2.95 Å), 10 Rh (2 at 2.98, 4 at 3.10 and 4 at 3.16 Å) and 2 Y at 3.56 Å", "Rh1": "4 Ge at 2.48 Å, 4 Rh at 2.90 Å and 4 Y at 2.98 Å", "Rh2": "2 Ge at 2.45 Å (93° apart), 2 Ag at 2.80 Å, 4 Rh (1 at 2.90 and 3 at 3.05 Å) and 4 Y (2 at 3.10 and 2 at 3.16 Å)", "Ag": "8 Rh at 2.80 Å [cube]", "Ge": "6 Rh (4 at 2.45 and 2 at 2.48 Å) and 3 Y (1 at 2.77 and 2 at 2.95 Å)"}, "shortest_distances_of_other_pairs_Å": {"Ge–Ge": 3.46, "Ag–Ag": 3.56, "Y–Ag": 3.6, "Ag–Ge": 3.85}, "lowest_mixture_of_other_formulas": [{"formula": "Y3Rh7Ge4", "space_group": "C2/m", "share_of_atoms": 0.467, "formation_energy_eV_per_atom": -0.919, "structure_is_from": "Alexandria"}, {"formula": "YRh4Ge2", "space_group": "Pnma", "share_of_atoms": 0.233, "formation_energy_eV_per_atom": -0.792, "structure_is_from": "the Materials Project"}, {"formula": "YRh2", "space_group": "Fd-3m", "share_of_atoms": 0.2, "formation_energy_eV_per_atom": -0.774, "structure_is_from": "the Materials Project"}, {"formula": "Ag", "share_of_atoms": 0.1}], "energy_above_that_mixture_meV_per_atom": 67}, "notes_on_the_results": {"notes": ["No lower state came from starting with parallel spins."]}, "run_times": {"relaxation_and_ground_state": ["The learned potential PET-MAD, first guess at the structure, which DFT may not use (20 atoms): 15 s on 4 vCPUs (AMD EPYC).", "r²SCAN single point, 4 runs (20 atoms): from 21 s (90 k-points, light settings) to 71 s (32 k-points, spin-polarised) on 4 vCPUs (Intel Xeon), summing to 3.2 min.", "r²SCAN single point (20 atoms, 252 k-points): 13 s on 16 vCPUs (Intel Xeon).", "r²SCAN relaxation (20 atoms, 108 k-points, 5 steps): 13 s on 16 vCPUs (Intel Xeon).", "r²SCAN single point with band energies (20 atoms, 126 k-points, bands at 96 k-points): 18 s on 16 vCPUs (Intel Xeon).", "Together these used 26 vCPU-minutes."]}}